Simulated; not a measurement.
{"formula": "TiP2O6F2", "space_group": "P-3", "property": "relaxed structure and formation energy", "method": {"name": "r²SCAN+rVV10", "program": "dft", "known_error": "On layered crystals in our tests, it missed measured formation enthalpies by 0.08 eV per atom and volumes by 1.9% on average. Its competing phases and elements may have used one too. Put on one zero, their energies agreed within 0.13 meV per atom in nine of ten, but about one magnetic run in fifty ended in another state."}, "notes": ["DFT took every step of the relaxation. No distortion of lower symmetry was looked for, except any that an order of spins or orbitals brings, so the crystal may be unstable against one.", "The hull is built from a list of measured and predicted phases of these elements, in the same method. Most of those were relaxed by a learned potential and then loosely by DFT, which in a few left the potential's cell as it was.", "In our tests the cohesive energies of 22 transition metals missed by 0.4 eV per atom on average, and a compound carries its elements' errors in proportion.", "In a wide-gap oxide of Ti, V, Nb, Ta, Mo or W, the gap in r²SCAN+rVV10 is typically 0 to 15% below the measured edge of absorption, by our tests."], "caution": "Some of these results are doubtful; see the notes after them.", "values": {"formation_energy_eV_per_atom": -2.832, "energy_above_hull_meV_per_atom": 0, "cohesive_energy_eV_per_atom": 5.64, "band_gap_eV": 3.65, "gap_is_direct": false, "least_direct_gap_eV": 3.69, "density_g_per_cm3": 2.89, "volume_Å3_per_atom": 12.75, "magnetic_order": "none", "dimensions_of_bonding": 2, "is_polar": false, "nearest_neighbours_Å": {"P–O": 1.51, "P–F": 1.54, "Ti–O": 1.93}, "neighbours": {"Ti": "6 O at 1.93 Å [TiO₆ octahedron]", "P": "3 O at 1.51 Å and 1 F at 1.54 Å", "O": "1 P at 1.51 Å and 1 Ti at 1.93 Å (P–O–Ti 145°)", "F": "1 P at 1.54 Å"}, "lowest_mixture_of_other_formulas": [{"formula": "TiP2O7", "space_group": "P2_1/c", "share_of_atoms": 0.779, "formation_energy_eV_per_atom": -2.725, "structure_is_by_analogy": true}, {"formula": "PF5", "space_group": "P6_3/mmc", "share_of_atoms": 0.156, "formation_energy_eV_per_atom": -2.827, "structure_is_from": "the Materials Project"}, {"formula": "TiF4", "space_group": "P-42_1m", "share_of_atoms": 0.065, "formation_energy_eV_per_atom": -3.656, "structure_is_from": "our own calculations"}], "energy_above_that_mixture_meV_per_atom": -31}, "structure": {"cell": {"a": 5.057, "c": 6.332}, "sites": [["Ti", "1a", 0, 0, 0], ["P", "2d", "1/3", "2/3", 0.2405], ["O", "6g", 0.0914, 0.3479, 0.1763], ["F", "2d", "1/3", "2/3", 0.4841]], "relaxed_in": "r²SCAN+rVV10", "before_relaxation": {"source": "a calculated one from the Open Quantum Materials Database", "space_group": "P-3", "cell": {"a": 5.262, "c": 5.321}, "sites": [["Ti", "1a", 0, 0, 0], ["P", "2d", "1/3", "2/3", 0.2796], ["O", "6g", 0.1575, 0.3462, 0.208], ["F", "2d", "1/3", "2/3", 0.5727]]}}, "notes_on_the_results": {"notes": ["The crystal's relaxation moved far from the starting structure.", "Through its 6 O, Ti shares corners with 6 P. Through its 3 O and 1 F, P shares corners with 3 Ti.", "The strongest bonds, judged by their lengths, form layers, and the shortest contact between those is F–F at 2.93 Å.", "The formation energy is relative to ω-Ti (lower in r²SCAN+rVV10 than its usual form), black P (measured enthalpies usually start from red P or else from white P, which lies higher), O₂ molecules and F₂ molecules.", "Another structure of this formula, one from OQMD in space group P-3m1, lies 5 meV per atom above the crystal, which counts as a tie, and its volume is about 2% smaller.", "No moments survive from a start with parallel spins.", "The band gap is indirect, from a point near k = (0, 0.33, 0.33) to Γ. The least direct gap lies at L. Here k is in the reciprocal axes of the conventional cell."]}, "run_times": {"relaxation_and_ground_state": ["The learned potential PET-MAD, first guess at the structure, which DFT may not use (11 atoms): 15 s on 4 vCPUs (Intel Xeon).", "r²SCAN+rVV10 single point, 2 runs (11 atoms, 81 k-points, spin-polarised): 8 to 9 s each on 4 vCPUs (AMD EPYC).", "r²SCAN+rVV10 relaxation, 4 runs (11 atoms): from 7 s (81 k-points, 5 steps) to 15 s (81 k-points, 12 steps) on 16 vCPUs (AMD EPYC), summing to 39 s.", "r²SCAN+rVV10 relaxation, 3 runs (11 atoms, 4×4×4 k-mesh): from 8 s (2 steps) to 23 s (14 steps) on 4 vCPUs (AMD EPYC), summing to 43 s.", "r²SCAN+rVV10 single point with band energies (11 atoms, 81 k-points, bands at 89 k-points): 6 s on 16 vCPUs (AMD EPYC).", "r²SCAN+rVV10 single point with band energies (11 atoms, 81 k-points, bands at 27 k-points): 9 s on 4 vCPUs (AMD EPYC).", "Together these used 18 vCPU-minutes."]}}